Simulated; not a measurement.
{"formula": "MoO2Te", "space_group": "P-1", "property": "lattice thermal conductivity", "of": {"temperature_K": 600}, "method": {"name": "the phonons' Boltzmann equation with three-phonon, four-phonon and isotope scattering but none by electrons or spins, and wave-like tunnelling between branches, on forces from r²SCAN+U", "program": "The DFT code, phono3py 4.13 and FourPhonon 1.3, with our own scripts for the force constants", "known_error": "In our test on six metals, against the lattice's part in published calculations that have the electrons' scattering, three came within 15% and three were about 2 to 4 times too high, and four carbides and nitrides that we checked for their high values were 4 to 9 times too high."}, "notes": ["The crystal is taken as perfectly ordered, and any mixing of its elements on one kind of site, as in a solid solution, would usually lower the conductivity, and greatly if their masses differ widely.", "The conductivity is a mean over directions, for the perfect lattice as it is at 0 K, whether or not that survives to this temperature.", "The force constants were fitted to the forces in 178 randomly displaced supercells, without the long-range forces of Born charges, which need a gap.", "The forces are those of the antiferromagnetic state that was calculated, at 0 K. Heat that the spins carry is left out, and so is their scattering of phonons. That scattering would lower the lattice's part, above all where the spins are disordered.", "The strongest bonds set the cubic forces' share, which says little of a loosely held atom.", "The carriers' medians are weighted by the heat that each mode carries, and that of the free path needn't be the product of the other two. These medians follow whichever modes still carry the heat, so more scattering can raise them.", "Branches are counted from the lowest at each wavevector.", "The phonons' mesh has 3,249 wavevectors, and a listed mode's share of the heat is that of all its equivalent wavevectors together. The modes nearest Γ also stand for the longer waves that the mesh misses, so their shares, and those of the lowest frequencies, depend on the mesh. The four-phonon rates are sampled at random, so the lifetime and share of a mode that is scattered mostly that way can be far off.", "Tunnelling between branches is in the conductivity, and is left out of the shares of the heat and of the medians.", "The heat capacity and the diffusivity too are the vibrations' alone.", "The supercells' electrons are smeared by 0.2 eV, which weakens any anomaly that comes from the Fermi surface.", "Wavevectors q are in the reciprocal axes of the conventional cell.", "The values leave out spin–orbit coupling.", "The remaining notes are on the crystal's structure and ground state.", "A non-collinear magnetic order, of which none was calculated, may be lower.", "r²SCAN+U can choose the wrong magnetic order, or give one to a crystal that really has none."], "caution": "Some of these results are doubtful; see the notes after them.", "structure": {"cell": {"a": 3.265, "b": 3.28, "c": 6.539, "alpha": 85.67, "beta": 79.14, "gamma": 63.39}, "sites": [["Mo", "1a", 0, 0, 0], ["O", "2i", 0.2809, 0.3459, 0.1554], ["Te", "1g", 0, 0.5, 0.5]], "relaxed_in": "r²SCAN+U (U = 2.7 eV on Mo)", "starting_structure": "a calculated one from the Alexandria database"}, "values": {"conductivity_W_per_m_K": 3.6, "conductivity_by_axis_W_per_m_K": {"a": 3.5, "b": 3.6, "c": 2.9}, "principal_conductivities_W_per_m_K": [2.8, 3.1, 5.0], "isotopically_pure_conductivity_W_per_m_K": 3.7, "conductivity_in_100_nm_grains_W_per_m_K": 3.2, "conductivity_by_axis_within_one_100_nm_grain_W_per_m_K": {"a": 3.1, "b": 3.2, "c": 2.4}, "frequency_below_which_heat_is_carried_in_100_nm_grains_cm-1": {"50%": 92, "90%": 237}, "percent_of_heat_by_the_lowest_three_branches_in_100_nm_grains": 52, "lattice_thermal_diffusivity_mm2_per_s": 1.4, "isochoric_heat_capacity_MJ_per_m3_K": 2.57, "heat_carriers": {"median_free_path_nm": 6.1, "median_speed_km_per_s": 2.6, "median_lifetime_ps": 2.5, "percent_of_heat_capacity_that_carries_half_the_heat": 4.4}, "frequency_below_which_heat_is_carried_cm-1": {"50%": 78, "90%": 222}, "percent_of_heat_by_frequency_cm-1": {"0 to 50": 30, "50 to 100": 29, "100 to 150": 17, "150 to 200": 12, "200 to 250": 6, "250 to 300": 1, "300 to 350": 1, "350 to 400": 3, "over 400": 3}, "percent_of_heat_by_branch": {"1": 17, "2": 21, "3": 19, "4": 14, "5": 11, "6": 10, "7 to 12": 7}, "modes_that_carry_the_most_heat": [{"branch": 3, "at": "q = (1/19, 0, 0)", "equivalent_wavevectors": 2, "frequency_cm-1": 35, "speed_km_per_s": 5.7, "lifetime_ps": 22, "percent_of_heat": 1.6}, {"branch": 3, "at": "q = (0, 1/19, 0)", "equivalent_wavevectors": 2, "frequency_cm-1": 34, "speed_km_per_s": 5.5, "lifetime_ps": 23, "percent_of_heat": 1.5}, {"branch": 3, "at": "q = (1/19, 0, 1/9)", "equivalent_wavevectors": 2, "frequency_cm-1": 34, "speed_km_per_s": 4.5, "lifetime_ps": 24, "percent_of_heat": 1.0}, {"branch": 3, "at": "q = (0, 1/19, −1/9)", "equivalent_wavevectors": 2, "frequency_cm-1": 39, "speed_km_per_s": 4.7, "lifetime_ps": 20, "percent_of_heat": 0.9}, {"branch": 2, "at": "q = (0, 1/19, 0)", "equivalent_wavevectors": 2, "frequency_cm-1": 14, "speed_km_per_s": 3.2, "lifetime_ps": 32, "percent_of_heat": 0.7}, {"branch": 3, "at": "q = (0, 0, 1/9)", "equivalent_wavevectors": 2, "frequency_cm-1": 34, "speed_km_per_s": 6.2, "lifetime_ps": 8.2, "percent_of_heat": 0.7}, {"branch": 2, "at": "q = (0, 0, 1/9)", "equivalent_wavevectors": 2, "frequency_cm-1": 12, "speed_km_per_s": 2.1, "lifetime_ps": 66, "percent_of_heat": 0.7}, {"branch": 1, "at": "q = (0, 0, 1/9)", "equivalent_wavevectors": 2, "frequency_cm-1": 10, "speed_km_per_s": 1.9, "lifetime_ps": 81, "percent_of_heat": 0.7}], "heat_capacity_weighted_anharmonic_linewidth_percent_of_frequency": 4.9, "cubic_forces_at_classical_thermal_displacements_percent_of_harmonic": 25, "four_phonon_percent_of_heat_carrying_phonons_scattering": 20, "tunnelling_percent_of_conductivity": 6}, "ground_state": {"method": "r²SCAN+U", "program": "dft", "energy_above_hull_meV_per_atom": 328, "magnetic_order": "antiferromagnetic", "kind_of_order_is_decided_in_this_method": false}, "notes_on_the_results": {"notes": ["The direction of the lowest principal value lies 10° from c.", "In r²SCAN+U the crystal has no gap, or one of under 0.1 eV. Heat that electrons carry, which is most of a good metal's, is left out, and so is their scattering of phonons. In our test, InAs, InSb and black phosphorus, whose calculated gaps are under 0.1 eV, came within 13% of their measured conductivities. Cu, TiC and θ-TaN came within 15% of the lattice's part in published calculations that have that scattering, but W was 4 times as high. Al was about 2 to 3.5 times as high as published even without it. TiN, HfN, TaC and NbC, which were checked for their high values, were 4 to 9 times as high as published lattice parts.", "The conductivity would be 29% higher without four-phonon scattering, and 2% lower in the relaxation-time approximation.", "Our own correction for the longest sound waves, which phono3py's mesh samples poorly, gives 6% of the conductivity.", "The grains' walls are taken to scatter every phonon. The conductivity in grains includes 0.24 W/(m K) of tunnelling, which was calculated again with the walls' scattering added to the modes' widths. The values by axis within one grain include tunnelling.", "Tunnelling isn't calculated again for the mean values without four-phonon scattering and with one isotope of each element, but is held at 0.24 W/(m K).", "By the fitted force constants, the lowest optical mode at Γ is 89 cm⁻¹, moving the atoms mostly along a, with 50% of its kinetic energy on Te and 41% on Mo; and the lowest mode of the waves that double the cell, at q = (0, 0, 1/2), is 38 cm⁻¹, with 76% of its kinetic energy on Mo and 24% on O. Under 40 cm⁻¹ the fit can be off by tens of cm⁻¹, and can hide a weak instability. A mode can be low because its atoms are heavy, so these shares needn't show which atom is held most loosely.", "At 600 K its phonons are strongly damped. Heat then also shifts their frequencies, which is left out, and can change the value by a third or more.", "A separate calculation of its harmonic spectrum, by frozen waves, found no imaginary mode at its own wavevectors.", "The remaining notes are on the crystal's structure and ground state.", "The crystal's relaxation began in space group R-3m with 4 atoms in the primitive cell, and didn't keep that symmetry.", "Started from a learned potential's guess instead, DFT relaxes the crystal into another form, with space group P-1 and 20.55 Å³ per atom, which is 83 meV per atom lower, and which the energy above the hull doesn't count.", "Against the structure on which the magnetic orders were first compared, the lowest one's relaxation strains the crystal by up to 6.0% and shifts atoms by up to 0.05 Å.", "A U works against bonds between atoms of Mo or W, and favours moments in their place. In this crystal, atoms of Mo or W have moments, and their polyhedra share edges or faces. Not all such neighbours really bond. But if these do, their moments, their couplings and the gap may be false, and a form with shorter bonds may be more stable. An oxide may also seem much more stable than it is: of 36 with such moments, the U lowered the energy above the hull in 28, and by over 100 meV per atom in 11.", "The crystal comes out as a metal with its U, which suits insulators: a U favours moments, and an order of charges or orbitals that would open a gap can be missed."]}, "run_times": {"this_property": ["Drawing of randomly displaced supercells: 1 s on 4 vCPUs (Intel Xeon).", "r²SCAN+U single point, 182 runs (spin-polarised): from 31 s (24 atoms, 48 k-points) to 2.8 min (40 atoms, 96 k-points) on 16 vCPUs, summing to 4.8 h.", "phono3py and FourPhonon, phonon Boltzmann transport with three-phonon scattering and randomly sampled four-phonon processes, after a fit of force constants to given forces (4 atoms, 3,249 three-phonon q-points): 12 min on 16 vCPUs (Intel Xeon).", "Together these used 79 vCPU-hours."]}}